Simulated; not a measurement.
{"formula": "Ba3Sr4(BO3)3F5", "space_group": "P6_3mc", "property": "electric field gradients and quadrupole couplings", "method": {"name": "r²SCAN", "program": "dft", "known_error": "In our tests on 74 crystals, 83 quadrupole couplings of various elements lay typically 10% from the measured ones, and within 25% four times in five, though small ones can be far off."}, "notes": ["The gradients are for atoms at rest. Vzz is the tensor's principal value of largest size. A coupling is the size of eQVzz/h, for the isotope's tabulated quadrupole moment Q (Stone, IAEA, INDC(NDS)-0833, 2021). A site's number counts its element's sites in the structure's order.", "The remaining notes are on the crystal's structure and ground state.", "The gap in r²SCAN is typically 20 to 30% too narrow, by our tests."], "caution": "The crystal's structure or ground state is in some doubt; see the notes after the results.", "values": {"sites": {"Ba": {"Vzz_1e21_V_per_m2": 9.34, "asymmetry": 0.13, "isotope": "137Ba", "quadrupole_coupling_size_MHz": 53.3, "highest_NQR_line_MHz": 26.7}, "Sr1": {"Vzz_1e21_V_per_m2": -7.07, "asymmetry": 0.0, "isotope": "87Sr", "quadrupole_coupling_size_MHz": 52.2, "highest_NQR_line_MHz": 8.69}, "Sr2": {"Vzz_1e21_V_per_m2": 5.12, "asymmetry": 0.54, "isotope": "87Sr", "quadrupole_coupling_size_MHz": 37.7, "highest_NQR_line_MHz": 6.14}, "B": {"Vzz_1e21_V_per_m2": 2.59, "asymmetry": 0.03, "Vzz_axis": "at 90° to its shortest bond (to O)", "isotope": "11B", "quadrupole_coupling_size_MHz": 2.54, "highest_NQR_line_MHz": 1.27}, "O1": {"Vzz_1e21_V_per_m2": -6.49, "asymmetry": 0.31, "isotope": "17O", "quadrupole_coupling_size_MHz": 4.02, "highest_NQR_line_MHz": 1.18}, "O2": {"Vzz_1e21_V_per_m2": -5.74, "asymmetry": 0.44, "isotope": "17O", "quadrupole_coupling_size_MHz": 3.55, "highest_NQR_line_MHz": 1.03}, "F1": {"Vzz_1e21_V_per_m2": -0.95, "asymmetry": 0.0}, "F2": {"Vzz_1e21_V_per_m2": -0.53, "asymmetry": 0.0}, "F3": {"Vzz_1e21_V_per_m2": -1.79, "asymmetry": 0.76}}}, "structure": {"cell": {"a": 10.732, "c": 7.048}, "sites": [["Ba", "6c", 0.1409, 0.8591, 0], ["Sr", "2b", "1/3", "2/3", 0.2306], ["Sr", "6c", 0.4642, 0.5358, 0.6581], ["B", "6c", 0.1889, 0.8111, 0.4383], ["O", "6c", 0.1657, 0.8343, 0.6241], ["O", "12d", 0.0906, 0.402, 0.3444], ["F", "2a", 0, 0, 0.3993], ["F", "2b", "1/3", "2/3", 0.579], ["F", "6c", 0.4223, 0.5777, -0.0169]], "relaxed_in": "r²SCAN", "starting_structure": "a measured one from the Crystallography Open Database"}, "ground_state": {"method": "r²SCAN", "program": "dft", "energy_above_hull_meV_per_atom": 0, "magnetic_order": "none"}, "notes_on_the_results": {"notes": ["Among the atoms of B, Vzz lies along 6 different directions.", "By Löwdin's projections, B's p orbital along the axis of Vzz holds 0.59 electrons, and the two across it 0.66 each on average. These counts move charge from anions to cations, so they compare only between sites with like neighbours, and to about 0.03 electron. In our tests an imbalance of under 0.2 electron followed the gradient poorly.", "The remaining notes are on the crystal's structure and ground state.", "The crystal's relaxation moved far from the starting structure."]}, "run_times": {"this_property": ["r²SCAN single point with electric field gradients (48 atoms, 96 k-points): 24 s on 16 vCPUs (AMD EPYC).", "r²SCAN single point (48 atoms, 96 k-points): 41 s on 16 vCPUs (AMD EPYC).", "Together these used 17 vCPU-minutes."]}}